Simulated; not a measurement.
{"formula": "HfTiFe2Ir2Al2", "space_group": "P-4m2", "property": "orbital make-up of the electronic states", "method": {"name": "r²SCAN, with Löwdin's projections of the states", "program": "our DFT code", "known_error": "In our tests on 61 crystals, our DFT code and VASP agreed within 0.05 eV on a centre and 1 point on a share nine times in ten, but another choice of orbitals often changes a share by 10 to 60% of itself, and typically moves a centre by 0.1 eV, or by 0.3 for an early metal's d and 0.7 for a metal's p."}, "notes": ["Our DFT code projects the states on free atoms' orbitals, made orthogonal by Löwdin's method, and our own script averages over energy, so counts and shares are approximate.", "A shell's centre is the mean energy of the middle 80% of its filled states, over all its element's atoms, and its marks are the means around their 10% and 90% points. Its count includes its share of the bonds, so a formally empty shell has one too.", "The shares of the highest filled and the lowest empty state are means over any states that are degenerate with them. Those within 0.3 eV can differ, since a flatter band nearby can outweigh that state.", "The rest of the states lies in shells that aren't named, such as most elements' outer s, or in no orbital, as between the atoms. Most metals' empty p shells aren't projected on, so their neighbours' counts and shares take in part of that weight.", "These states are calculated without spin–orbit coupling, which would split Hf 5d and Ir 5d.", "The remaining notes are on the crystal's structure and ground state.", "r²SCAN puts the magnetic metals Cr, Fe and Co too low in energy beside many of their compounds, so one that has been made can seem unstable, most of all where that element is among its competing phases.", "In an intermetallic compound, boride, carbide or silicide of a transition metal, the gap in r²SCAN can be too wide as well as too narrow."], "structure": {"cell": {"a": 4.273, "c": 6.06}, "sites": [["Hf", "1a", 0, 0, 0], ["Ti", "1c", 0.5, 0.5, 0.5], ["Fe", "2g", 0, 0.5, 0.2591], ["Ir", "2g", 0, 0.5, 0.741], ["Al", "1b", 0.5, 0.5, 0], ["Al", "1d", 0, 0, 0.5]], "relaxed_in": "r²SCAN", "starting_structure": "a calculated one from the Open Quantum Materials Database"}, "values": {"filled_shells": {"Hf 5d": {"electrons_per_atom": 3.2, "centre_eV": -3.33, "lower_mark_eV": -6.2, "upper_mark_eV": -1.2}, "Ti 3d": {"electrons_per_atom": 2.8, "centre_eV": -2.63, "lower_mark_eV": -5.3, "upper_mark_eV": -1.0}, "Fe 3d": {"electrons_per_atom": 7.0, "centre_eV": -1.43, "lower_mark_eV": -3.4, "upper_mark_eV": -0.8}, "Ir 5d": {"electrons_per_atom": 8.0, "centre_eV": -3.67, "lower_mark_eV": -5.3, "upper_mark_eV": -1.7}, "Al 3p": {"electrons_per_atom": 2.4, "centre_eV": -3.76, "lower_mark_eV": -6.4, "upper_mark_eV": -1.2}}, "shares_within_0.3_eV_of_the_valence_band_top_percent": {"Fe 3d": 42, "Ti 3d": 18, "Hf 5d": 14, "Ir 5d": 14, "Al 3p": 3, "the rest": 10}, "shares_within_0.3_eV_of_the_conduction_band_bottom_percent": {"Fe 3d": 65, "Ir 5d": 20, "Ti 3d": 6, "Al 3p": 4, "Hf 5d": 3, "the rest": 2}, "shares_of_the_highest_filled_state_percent": {"Fe 3d": 34, "Ti 3d": 24, "Hf 5d": 17, "Ir 5d": 13, "the rest": 12}, "shares_of_the_lowest_empty_state_percent": {"Fe 3d": 77, "Ir 5d": 22}}, "ground_state": {"method": "r²SCAN", "program": "our DFT code", "energy_above_hull_meV_per_atom": 33, "magnetic_order": "none"}, "notes_on_the_results": {"notes": ["Energies are from the valence-band top, and states are counted down to −12 eV, or −17 for Hf 5d, Ti 3d and Al 3p. A shell may have gaps between its marks, so its centre is a mean and needn't be a level. Weight in a distant band can pull a mark far out, and the centre too."]}, "run_times": {"this_property": ["Our DFT code, r²SCAN single point with density of states (8 atoms, 245 k-points, 1,521-point k-mesh for the density of states): 52 s on 4 vCPUs (AMD EPYC)."]}}